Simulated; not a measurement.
{"formula": "Zr4NiSi", "space_group": "I422", "property": "plasma frequency and Fermi velocity", "method": {"name": "r²SCAN", "program": "The DFT code and BoltzTraP2 26.3.1", "known_error": "In our tests on 28 metals, its plasma frequencies missed the measured ones by 13% in the median and were mostly too high, most of all in the magnets Fe and FeSn, at 1.7 and 2.6 times the measured."}, "notes": ["BoltzTraP2 interpolated the bands from 1183 irreducible k-points. The sums over the Fermi surface are at 300 K, without spin–orbit coupling. The plasma frequency is Drude's, unscreened. All electrons are taken to have one mean free path λ, which isn't calculated. Correlations that make electrons heavier are left out."], "structure": {"cell": {"a": 6.502, "c": 5.371}, "sites": [["Zr", "8j", 0.1604, 0.6604, 0.25], ["Ni", "2a", 0, 0, 0], ["Si", "2b", 0, 0, 0.5]], "relaxed_in": "r²SCAN", "starting_structure": "a calculated one from the Alexandria database"}, "values": {"plasma_frequency_eV": 2.93, "rms_fermi_velocity_1e5_m_per_s": 2.58, "resistivity_times_mean_free_path_1e-16_ohm_m2": 15.8, "lowest_plasma_frequency_eV": 2.74, "highest_plasma_frequency_eV": 3.28, "resistivity_times_mean_free_path_along_best_axis_1e-16_ohm_m2": 14.0, "resistivity_times_mean_free_path_along_worst_axis_1e-16_ohm_m2": 16.9}, "ground_state": {"method": "r²SCAN", "program": "dft", "energy_above_hull_meV_per_atom": 42, "magnetic_order": "none"}, "notes_on_the_results": {"notes": ["The plasma frequency is 2.74 eV in the ab plane and 3.28 along c, with a root mean square of 2.93. On their own k-mesh, these sums have 0.94 states per eV and atom at the Fermi level.", "The resistivity times λ is 16.9 × 10⁻¹⁶ Ω m² in the ab plane and 14.0 along c, with a harmonic mean of 15.8."]}, "run_times": {"this_property": ["r²SCAN single point with band energies, 2 runs (6 atoms, 360 k-points): 12 s (bands at 75 k-points) and 19 s (bands at 180 k-points) on 4 vCPUs (AMD EPYC).", "r²SCAN single point with band energies, 5 runs (6 atoms, 360 k-points): from 10 s (bands at 320 k-points) to 21 s (bands at 1,183 k-points) on 16 vCPUs (AMD EPYC), summing to 72 s.", "BoltzTraP2, band interpolation and Boltzmann transport, 4 runs (6 atoms): from 4 s (5 bands, 75 irreducible k-points) to 14 s (6 bands, 1,183 irreducible k-points) on 4 vCPUs (Intel Xeon), summing to 27 s.", "Together these used 23 vCPU-minutes."]}}